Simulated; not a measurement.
{"formula": "RbLiTeS3", "space_group": "Cmcm", "property": "band gap", "method": {"name": "HSE06, without phonons or spin–orbit coupling, but for the values that name the coupling", "program": "dft", "known_error": "In our tests on 27 semiconductors to which it gave under 1 eV, HSE06 missed the measured gap by 0.2 eV on average."}, "notes": ["HSE06's band edges were sought on its k-mesh, at points where the ground state's bands lie at or near their edges, and where its own levels pointed to a narrower gap. So a place that symmetry doesn't fix is usually taken from those bands, and is only rough.", "The change that spin–orbit coupling makes to the gap is from HSE06 made self-consistent with it.", "Coordinates of k are in the reciprocal axes of the conventional cell."], "values": {"band_gap_eV": 0.31, "gap_type": "indirect", "valence_top_at": "near k = (0.24, 0, 0)", "conduction_bottom_at": "near k = (0.48, 0, 0)", "least_direct_gap_eV": 0.59, "least_direct_gap_at": "near k = (0.28, 0.04, 0)", "band_gap_with_spin_orbit_eV": 0.27, "least_direct_gap_with_spin_orbit_eV": 0.54}, "structure": {"cell": {"a": 3.93, "b": 14.301, "c": 10.282}, "sites": [["Rb", "4c", 0, 0.2614, 0.25], ["Li", "4c", 0, 0.5417, 0.25], ["Te", "4a", 0, 0, 0], ["S", "4c", 0, 0.9475, 0.25], ["S", "8f", 0, 0.3762, 0.5465]], "relaxed_in": "r²SCAN+rVV10", "starting_structure": "a calculated one from the Alexandria database"}, "ground_state": {"method": "r²SCAN+rVV10", "program": "dft", "energy_above_hull_meV_per_atom": 55, "band_gap_eV": 0.13, "band_gap_with_spin_orbit_eV": 0.09, "magnetic_order": "none"}, "notes_on_the_results": {"notes": ["The coupling changes the ground state's gap by at most a third, and on average narrows its direct gaps by under a third of the least one, so the bands are taken not to be inverted by it."]}, "run_times": {"this_property": ["HSE06 single point with band energies, 9 runs (12 atoms): from 24 s (20 k-points, bands at 14 k-points) to 45 s (48 k-points, bands at 10 k-points) on 16 vCPUs (Intel Xeon), summing to 5.2 min.", "HSE06+SOC single point with band energies, 3 runs (12 atoms, 48 k-points): from 3.3 min (bands at 3 k-points) to 3.9 min (bands at 10 k-points) on 32 vCPUs (Intel Xeon), summing to 11 min.", "Together these used 7.2 vCPU-hours."]}}